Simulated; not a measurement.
{"material": "amorphous SiO₂/largely crystalline HfO₂ with an oxide layer of 75% Sr and 25% Sn", "family": "dipole layers between amorphous silica and largely crystalline hafnia", "design": {"dopant": "Sr", "codopant": "Sn", "share": 25}, "added_cations_1e14_per_cm2": {"Sn": 1.81, "Sr": 5.44}, "method": "Learned potentials made this structure. NEP89 quenched the two films, and PET-MAD relaxed them, and then, with every mass set to 25 u, melted the middle of the stack at 5000 K, held it at 3200 K for 4.5 ps, cooled it to 1400 K in 9 ps and then to 100 K, and relaxed it. r²SCAN at 500 eV (PAW, Γ point, dipole correction) then relaxed it for up to 12 steps, towards 0.12 eV/Å. Atoms tagged 0 stayed where the potentials put them, and those tagged 2 moved as one body. The undoped stacks' and crystalline oxides' values were calculated beforehand in the DFT code, with the same PAW files. A threshold shift is the vacuum step of a blank, which is the same stack with a layer of HfO₂, less this stack's.", "check_against_measurements": "This method missed its check: for six elements, differences between mean shifts were 0.32 V off, where 0.25 was allowed and predicting no change gives 0.44. That supports a large change's direction, and not its size. The other quantities are unchecked. No measured shift was compared for Sn. Measured with Sr alone, in other stacks: the most negative of five caps of unknown dose (Kirsch et al., Applied Physics Letters, 2008), whose shifts were 0.25 to 0.6 V in size (Sivasubramani et al., VLSI Symposium 2007).", "limits": "There is no silicon channel, gate metal or fixed charge, and the layer was put at the interface by hand. The potentials have no explicit long-range electrostatics. PET-MAD's energies favour large dipoles more than r²SCAN's do, so it probably exaggerates differences between layers. The slab's free faces can set its gap. The melt's height is fixed by an assumed volume for each oxide, which the added thickness mostly repeats.", "note": "This is one small glass. Its step scatters from glass to glass by 0.6 to 1.2 V, depending on the layer, so only the mean of many is a prediction. A state's shares are as the DFT code divides it among the atoms, and another division would give other shares.", "zero_of_the_shifts": "The blank only adds HfO₂ to HfO₂, which should shift nothing, yet its vacuum step lies 0.26 ± 0.05 V from that of the stack with no layer, for an unknown cause. So the zero of these shifts is unsure by about that much, and those from the blank were mostly more negative than the measured ones.", "threshold_shift_of_all_cells_V": {"mean": -0.89, "standard_error": 0.088, "cells": 121, "mean_from_the_stack_with_no_layer": -0.623}, "r2SCAN": {"vacuum_step_hafnia_less_silica_eV": -0.495, "slab_gap_eV": 3.583, "highest_filled_state_shares": {"Si": 0.0, "O": 0.94, "Hf": 0.04, "Sr": 0.01, "Sn": 0.0}, "lowest_empty_state_shares": {"Si": 0.06, "O": 0.64, "Hf": 0.02, "Sr": 0.06, "Sn": 0.22}, "threshold_shift_V": -1.106, "largest_force_left_eV_per_angstrom": 0.715, "dopants": {"Sn": {"effective_coordination_number": 4.45, "oxygen_bond_angstrom": 1.985, "share_of_its_oxygens_on_Si": 0.38, "share_of_its_oxygens_on_Hf": 0.25}, "Sr": {"effective_coordination_number": 5.04, "oxygen_bond_angstrom": 2.536, "share_of_its_oxygens_on_Si": 0.32, "share_of_its_oxygens_on_Hf": 0.64}}, "Si_O_Si_bridges": 45, "oxygens_on_one_Si": 6, "O_O_bonds": 0}, "structure_from_the_learned_potentials": {"cell_angstrom": [10.5, 10.5, 29.0], "elements": "Si Si Si Si O Si O O O O O O O O Si O Si O O O O Si Si O Si O Si Si O Si O Si O O Si O O Si Si O Si O O O Si O Si O O O O O O O O Si O O O Si O O O O O O Si O O O Si O O O O Hf Hf Hf O O Hf O Hf O Hf O O Hf O O Hf Hf O O Hf Hf O O Hf Hf O O O O Hf O O Hf O Hf O O Hf O O O O O O O Hf O O O O Hf Hf O O O O O Hf Hf O O O O O O O O Hf Hf O O Sr O O O Sr Sn O Sr Sn Sr O O Sr Sr O O", "tags": "101101010100101010011001100100000010100100011100110111110010110101011110122222222111122111122121111111221112212121212212111211212211122212122222111111111111111111", "positions_angstrom": [[4.705, 0.08, 13.675], [0.029, 0.477, 6.184], [5.471, 2.614, 12.132], [1.24, 0.954, 9.773], [0.359, 4.674, 5.545], [9.037, 2.372, 10.876], [9.82, 3.483, 7.567], [5.348, 0.999, 12.45], [0.684, 6.24, 7.755], [6.847, 9.234, 11.545], [0.181, 1.954, 5.533], [3.672, 9.9, 7.836], [10.372, 7.385, 10.046], [10.15, 7.222, 5.556], [4.649, 3.878, 9.521], [7.643, 7.976, 5.634], [10.337, 6.073, 9.106], [6.54, 6.491, 7.432], [8.519, 3.264, 5.264], [5.83, 0.0, 9.545], [1.491, 8.451, 11.829], [5.299, 6.483, 8.444], [2.772, 0.63, 7.235], [4.206, 1.002, 14.888], [7.192, 10.419, 10.515], [7.267, 3.893, 7.486], [9.726, 9.904, 8.705], [3.141, 4.38, 12.012], [4.418, 3.445, 7.935], [9.18, 8.419, 6.06], [9.658, 9.838, 5.385], [4.358, 3.107, 6.365], [4.987, 6.878, 5.353], [2.139, 1.494, 8.463], [0.282, 4.592, 11.602], [1.559, 10.446, 6.393], [3.405, 9.747, 13.005], [0.732, 6.16, 6.125], [6.57, 6.749, 5.844], [5.249, 7.971, 9.095], [3.713, 6.039, 6.016], [9.44, 8.628, 7.68], [3.912, 6.239, 7.62], [5.45, 2.832, 10.47], [4.595, 9.475, 9.171], [4.01, 3.185, 12.677], [8.556, 4.02, 8.441], [9.779, 0.637, 7.629], [5.774, 9.389, 14.005], [1.578, 3.966, 12.303], [2.232, 6.563, 5.623], [10.447, 1.824, 10.237], [5.469, 5.336, 9.563], [9.413, 8.478, 12.31], [8.251, 3.179, 9.741], [0.064, 7.645, 11.654], [7.074, 5.351, 5.193], [8.817, 5.601, 8.764], [9.547, 3.539, 11.952], [9.993, 3.36, 5.956], [0.026, 6.074, 12.279], [2.081, 0.628, 11.13], [3.708, 4.437, 5.668], [0.661, 9.957, 9.422], [3.584, 1.677, 6.276], [0.442, 4.84, 10.015], [7.146, 3.866, 5.862], [3.301, 4.244, 10.359], [3.644, 9.193, 10.472], [8.417, 9.965, 9.582], [2.575, 9.649, 11.624], [5.812, 2.971, 5.631], [0.761, 2.775, 19.621], [0.742, 6.694, 23.754], [7.745, 6.693, 23.747], [4.244, 0.074, 22.276], [5.994, 2.739, 23.377], [7.744, 0.076, 22.278], [5.994, 4.21, 21.984], [9.496, 6.738, 21.791], [9.493, 2.738, 23.383], [4.098, 8.502, 16.479], [4.255, 9.631, 17.988], [7.724, 2.767, 19.678], [0.981, 9.692, 18.476], [5.995, 6.737, 21.791], [9.495, 4.21, 21.993], [4.248, 4.41, 18.124], [8.129, 8.428, 16.903], [2.288, 5.654, 17.996], [7.595, 9.558, 18.52], [7.745, 5.324, 22.274], [7.74, 3.886, 23.804], [0.73, 5.555, 20.201], [0.744, 5.326, 22.279], [7.763, 4.138, 18.008], [4.275, 2.996, 19.877], [7.978, 7.974, 19.735], [0.679, 4.086, 17.906], [2.62, 1.82, 19.634], [9.496, 5.417, 18.075], [7.176, 7.04, 13.772], [2.491, 1.49, 21.794], [2.493, 9.462, 21.993], [9.474, 1.675, 19.582], [2.579, 0.483, 17.997], [5.859, 3.064, 17.886], [0.742, 0.076, 22.28], [5.996, 1.487, 21.794], [6.188, 6.776, 19.727], [2.49, 6.741, 21.796], [9.464, 2.84, 17.855], [4.244, 5.325, 22.275], [4.21, 5.883, 19.944], [4.246, 6.691, 23.749], [0.904, 3.96, 15.98], [9.493, 9.461, 21.988], [4.245, 3.884, 23.802], [4.264, 0.394, 20.084], [5.995, 9.459, 21.987], [5.928, 1.745, 19.591], [7.652, 0.306, 20.17], [7.759, 5.452, 20.153], [0.743, 1.444, 23.754], [6.154, 5.63, 18.131], [9.482, 6.596, 19.681], [2.494, 2.738, 23.38], [0.854, 0.308, 20.148], [7.742, 9.135, 23.804], [0.741, 9.136, 23.805], [0.415, 7.856, 19.037], [4.33, 4.876, 16.202], [2.305, 6.778, 19.623], [2.493, 7.989, 23.381], [4.245, 9.133, 23.803], [0.744, 3.887, 23.807], [10.457, 7.028, 15.195], [7.744, 1.444, 23.753], [5.74, 8.405, 18.706], [4.243, 1.442, 23.748], [2.494, 4.211, 21.99], [9.493, 1.49, 21.797], [5.994, 7.987, 23.377], [9.493, 7.988, 23.377], [0.767, 9.778, 16.448], [3.488, 5.801, 12.647], [5.727, 3.053, 15.27], [6.595, 3.346, 12.969], [6.04, 0.346, 18.01], [9.479, 10.49, 18.373], [5.172, 7.357, 12.092], [9.74, 8.733, 15.757], [2.8, 8.611, 19.042], [2.003, 1.581, 15.826], [7.706, 8.899, 13.334], [8.95, 5.245, 14.375], [7.598, 4.374, 16.08], [2.645, 3.071, 17.903], [6.013, 7.069, 16.072], [2.267, 6.043, 15.439], [8.782, 9.982, 14.56], [7.939, 1.218, 11.277]]}, "structure_after_r2SCAN": {"cell_angstrom": [10.5, 10.5, 29.0], "elements": "Si Si Si Si O Si O O O O O O O O Si O Si O O O O Si Si O Si O Si Si O Si O Si O O Si O O Si Si O Si O O O Si O Si O O O O O O O O Si O O O Si O O O O O O Si O O O Si O O O O Hf Hf Hf O O Hf O Hf O Hf O O Hf O O Hf Hf O O Hf Hf O O Hf Hf O O O O Hf O O Hf O Hf O O Hf O O O O O O O Hf O O O O Hf Hf O O O O O Hf Hf O O O O O O O O Hf Hf O O Sr O O O Sr Sn O Sr Sn Sr O O Sr Sr O O", "tags": "101101010100101010011001100100000010100100011100110111110010110101011110122222222111122111122121111111221112212121212212111211212211122212122222111111111111111111", "positions_angstrom": [[4.791, 0.185, 13.81], [0.029, 0.477, 6.184], [5.34, 2.762, 12.095], [1.247, 0.95, 9.794], [0.359, 4.674, 5.545], [9.044, 2.388, 10.88], [9.82, 3.483, 7.567], [5.409, 1.223, 12.661], [0.684, 6.24, 7.755], [6.738, 9.302, 11.455], [0.181, 1.954, 5.533], [3.672, 9.9, 7.836], [10.457, 7.431, 9.994], [10.15, 7.222, 5.556], [4.567, 3.876, 9.498], [7.643, 7.976, 5.634], [10.343, 6.092, 9.11], [6.54, 6.491, 7.432], [8.519, 3.264, 5.264], [5.828, 0.052, 9.435], [1.58, 8.503, 11.867], [5.299, 6.483, 8.444], [2.772, 0.63, 7.235], [4.339, 1.014, 15.149], [7.158, 10.471, 10.433], [7.267, 3.893, 7.486], [9.726, 9.904, 8.705], [3.097, 4.52, 11.946], [4.418, 3.445, 7.935], [9.18, 8.419, 6.06], [9.658, 9.838, 5.385], [4.358, 3.107, 6.365], [4.987, 6.878, 5.353], [2.139, 1.494, 8.463], [0.198, 4.697, 11.639], [1.559, 10.446, 6.393], [3.491, 9.938, 13.058], [0.732, 6.16, 6.125], [6.57, 6.749, 5.844], [5.258, 7.965, 9.098], [3.713, 6.039, 6.016], [9.44, 8.628, 7.68], [3.912, 6.239, 7.62], [5.284, 2.768, 10.424], [4.603, 9.484, 9.172], [3.83, 3.226, 12.641], [8.556, 4.02, 8.441], [9.779, 0.637, 7.629], [6.005, 9.651, 14.112], [1.543, 4.194, 12.356], [2.232, 6.563, 5.623], [10.448, 1.827, 10.237], [5.47, 5.313, 9.556], [9.447, 8.715, 12.047], [8.248, 3.193, 9.743], [0.118, 7.781, 11.597], [7.074, 5.351, 5.193], [8.817, 5.601, 8.764], [9.548, 3.553, 11.949], [9.993, 3.36, 5.956], [-0.06, 6.216, 12.25], [2.092, 0.652, 11.148], [3.708, 4.437, 5.668], [0.659, 9.963, 9.422], [3.584, 1.677, 6.276], [0.406, 4.87, 10.044], [7.146, 3.866, 5.862], [3.219, 4.299, 10.295], [3.688, 9.278, 10.476], [8.398, 9.989, 9.542], [2.686, 9.701, 11.676], [5.812, 2.971, 5.631], [0.894, 3.532, 19.209], [0.862, 7.479, 23.235], [7.866, 7.478, 23.228], [4.365, 0.86, 21.757], [6.114, 3.524, 22.858], [7.865, 0.862, 21.759], [6.115, 4.995, 21.465], [9.617, 7.523, 21.272], [9.614, 3.524, 22.864], [4.028, 8.815, 15.895], [4.352, 10.349, 17.042], [7.847, 3.506, 19.292], [1.156, 10.515, 17.944], [6.116, 7.522, 21.272], [9.616, 4.995, 21.474], [4.365, 5.168, 17.742], [8.366, 9.175, 16.364], [2.49, 6.447, 17.553], [7.708, 10.341, 17.926], [7.865, 6.11, 21.754], [7.861, 4.672, 23.285], [0.849, 6.336, 19.629], [0.865, 6.112, 21.76], [7.863, 4.913, 17.74], [4.389, 3.774, 19.427], [8.063, 8.779, 19.174], [0.848, 4.921, 17.623], [2.774, 2.558, 19.162], [9.607, 6.27, 17.533], [7.455, 7.324, 13.575], [2.612, 2.275, 21.275], [2.614, 10.248, 21.474], [9.6, 2.423, 19.101], [2.754, 1.28, 17.483], [6.002, 3.807, 17.542], [0.863, 0.862, 21.76], [6.117, 2.272, 21.274], [6.275, 7.646, 19.21], [2.611, 7.526, 21.276], [9.596, 3.694, 17.488], [4.365, 6.11, 21.756], [4.323, 6.717, 19.48], [4.366, 7.477, 23.23], [0.988, 4.79, 15.662], [9.614, 10.246, 21.468], [4.366, 4.67, 23.283], [4.393, 1.177, 19.611], [6.116, 10.244, 21.468], [6.038, 2.431, 19.111], [7.749, 1.035, 19.625], [7.886, 6.27, 19.619], [0.864, 2.229, 23.235], [6.218, 6.359, 17.744], [9.607, 7.442, 19.154], [2.615, 3.524, 22.86], [0.985, 1.066, 19.624], [7.863, 9.92, 23.285], [0.862, 9.922, 23.286], [0.567, 8.696, 18.57], [4.491, 5.419, 15.778], [2.446, 7.643, 19.117], [2.614, 8.774, 22.862], [4.365, 9.919, 23.284], [0.865, 4.672, 23.288], [10.855, 7.95, 14.836], [7.865, 2.229, 23.234], [5.846, 9.158, 17.967], [4.364, 2.228, 23.229], [2.615, 4.996, 21.471], [9.614, 2.275, 21.278], [6.115, 8.772, 22.858], [9.614, 8.773, 22.858], [0.942, 10.77, 15.914], [3.665, 5.929, 12.432], [6.006, 3.526, 15.114], [6.393, 3.826, 12.656], [6.169, 1.108, 17.42], [9.604, 11.28, 17.833], [5.958, 6.614, 11.852], [9.993, 9.614, 15.29], [2.965, 9.409, 18.347], [2.168, 2.533, 15.391], [7.795, 9.225, 13.156], [9.483, 5.974, 14.722], [7.647, 5.062, 15.792], [2.738, 3.861, 17.491], [6.169, 7.557, 15.666], [2.638, 6.995, 15.037], [8.931, 10.61, 13.958], [7.902, 1.25, 11.24]]}, "run_times": ["melt and quench of 2 cells with the learned potential PET-MAD, 64 runs (162 atoms): 2,131 to 4,715 s each on 4 vCPUs (AMD EPYC, Intel Xeon).", "r²SCAN relaxation, 127 runs (162 atoms): 116 to 2,075 s each on 16 vCPUs (AMD EPYC, Intel Xeon).", "HSE06 single point, 3 runs (162 atoms): 518 to 958 s each on 16 vCPUs (AMD EPYC)."]}